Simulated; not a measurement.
{"formula": "Ti2Ni9Cu", "space_group": "P4/mmm", "property": "magnetic ground state among collinear orders", "method": {"name": "r²SCAN", "program": "dft", "known_error": "On metals of V to Ni other than oxides and halides in our tests, it told rightly whether a magnet has a net moment or is an antiferromagnet in 82 of 96, made strong magnets' net moments 14% too large on average, and gave moments to 13 of 22 that have no magnetic order. Its competing phases and elements may have used any of our builds. Put on one zero, their energies agreed within 0.13 meV per atom in nine of ten, but about one magnetic run in fifty ended in another state."}, "notes": ["The moments are spins alone, and a site's is that within a sphere whose radius is about 0.4 of its atom's shortest bond.", "A label such as Ni1 counts that element's sites, in the structure's order.", "Moments that are too large can reverse the polarisation's sign, as they do in iron.", "In our tests r²SCAN made most magnetic metals' net moments too large, a few by over half. A weak moment can be several times too large, and even a large one may not be real."], "caution": "Some of these results are doubtful; see the notes after them.", "values": {"magnetic_order": "ferromagnetic", "kind_of_order_is_decided_in_this_method": false, "net_moment_μB_per_formula_unit": 1.91, "magnetisation_T": 0.17, "site_moments_μB": {"Ti": -0.09, "Ni1": 0.69, "Ni2": 0.04, "Ni3": 0.08, "Ni4": 0.35, "Cu": 0.06}, "spin_polarisation_at_fermi_level_percent": -53, "list_of_orders": [{"order": "parallel spins", "energy_meV_per_magnetic_atom": 0}, {"order": "spins opposed in none of the Ni1–Ni1 pairs at 3.55 Å and all of the Ni4–Ni4 pairs at 7.15 Å", "energy_meV_per_magnetic_atom": 1.6}, {"order": "spins opposed in half of the Ni1–Ni1 pairs at 3.55 Å (0.4 μB on only 1/5 of the Ni)", "energy_meV_per_magnetic_atom": 25}]}, "structure": {"cell": {"a": 3.554, "c": 10.609}, "sites": [["Ti", "2g", 0, 0, 0.3281], ["Ni", "1c", 0.5, 0.5, 0], ["Ni", "2e", 0, 0.5, 0.5], ["Ni", "2h", 0.5, 0.5, 0.3327], ["Ni", "4i", 0, 0.5, 0.1632], ["Cu", "1a", 0, 0, 0]], "relaxed_in": "r²SCAN", "starting_structure": "a calculated one from the Alexandria database"}, "ground_state": {"method": "r²SCAN", "program": "dft", "energy_above_hull_meV_per_atom": 29}, "notes_on_the_results": {"notes": ["By their coarse meshes of k-points, the list's energies can be several meV off.", "The polarisation is averaged over about 0.1 eV, and is negative since it favours the minority spin.", "The magnetic order is undecided, since the lowest states are too close to rank with confidence. One of them has opposed spins and no net moment, and the values are for another.", "This is the lowest state found from 16 collinear starts. The list's distances and energies, per magnetic atom, are from rougher runs with fewer k-points, on the structure relaxed from parallel spins. With the full k-points, and relaxed only where that promised a gain, the best other state lies 2.0 meV per magnetic atom higher. The list leaves out further states, from +25 up. The atoms that count as magnetic here are 5/9 of the Ni."]}}